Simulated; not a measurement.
{"defect": "a vacancy of O", "place": "4.5 Å from the electrode's outer plane at interface 2, in the monoclinic HfO₂", "stack": "monoclinic HfO₂(010) between Pt(111) electrodes", "series": ["A vacancy of O (3-fold in the interior), in a stack of monoclinic HfO₂(010) between Pt(111) electrodes, by its depth"], "model": "The clean cell has 248 atoms and an area of 107 Å², with sides of 11.0 and 10.2 Å. It repeats the electrode and the oxide with no vacuum, so it's a shorted capacitor with two interfaces, whose outer planes of metal are 21.2 Å apart. The electrode is 5 atomic planes of fcc Pt(111). It's strained by +2.0% and −2.7% in the plane, to fit the oxide, which has r²SCAN's lattice. The oxide has its exact formula, with no further oxygen for the electrode. From interface 1 to 2, its planes of 8 cations have 8, 16, 16, 16, 16, 16, 16 and 8 O atoms before, between and after them. The learned potential PET-MAD annealed its faces from 2200 K, with springs that kept the electrode whole and the layers from mixing. r²SCAN took the lowest of 3 such stacks, tried 28 local disturbances on it (none of the last round lowered it by over 0.06 eV), and relaxed its atoms and period. It is one model, and a real interface has many structures.", "method": "Plane-wave PAW DFT, with waves that fade out about a cutoff of 510 eV and end at 561, a shifted 2×2×1 k-mesh and 0.2 eV of Gaussian smearing, extrapolated to none. The meta-GGA r²SCAN and the screened hybrid HSE06 each relaxed all the atoms, and the meta-GGA LAK is a single point on r²SCAN's structures. Each functional's last run had a search for lower electronic states, and a free spin unless a note says otherwise. A hybrid gives the oxide the widest gap of these, and is the least suited to the metal. The learned potential PET-MAD relaxed 8 starts at this site. r²SCAN relaxed 2 of the resulting forms and the unrelaxed site, and then the lowest with its ions moved as for a higher and a lower charge. HSE06 began from r²SCAN's lowest, from any near rival of another charge, from the unrelaxed site, and with those moves if a level lay near the Fermi level. Before r²SCAN's lowest form was chosen, another learned potential relaxed 64 distortions of the best so far, which gave no new form to try. The lattice is the clean stack's. Every formation energy includes r²SCAN's step to a 4×4×1 mesh, which is +0.03 eV. The oxide's band edges are its bulk's in the same functional, lined up by the potential at its inner atoms. The cell is neutral, so any charge on the defect comes from the electrodes, whose Fermi level sets it. Every value is for this cell's 9.4 × 10¹³ defects per cm², with no correction to a lone defect. Inside the oxide that density favours smaller charges, lowers a positive defect's levels and raises a negative one's. No value has vibrations or temperature.", "known_errors": "Against 10 measured barriers for electrons, in stacks with stoichiometric interfaces, HSE06 was 1.34 eV off on average (42% of their size), mostly too low. That failed our check, as it did no better between like cases than predicting no change. Against 8 measured barriers for electrons, in stacks with oxidised interfaces, HSE06 was 0.80 eV off on average (25% of their size), mostly too low. That failed our check, as it did no better between like cases than predicting no change. A defect's shift of the barrier had the measured sign in 9 of 9 cases in HSE06, as a median over sites, though 7 of those medians were under 0.1 eV. No formation energy or size of a shift was checked. Where this model's barriers differ from a real gate's, a defect inside the oxide can take another charge there, and its energy differs by about its charge times that. In r²SCAN, doubling the cell's area (at one k-point) lowered the formation energies of charged defects inside the oxide by 0.07 to 0.21 eV in HfO₂ (four cases, averaging 3.5% of their mean size) and by 0.4 to 0.5 eV in SiO₂ (three, 23%). It moved two in amorphous Al₂O₃ by −0.1 and +0.7 eV, the second of which had rebuilt the small cell's glass, and two at an interface by up to 0.06 eV. A harder search, from other random starts, agreed within 0.02 eV in 22 of 23 sampled cases, and lowered one O vacancy in a glass by 1.4 eV (23%). Both used only PET-MAD. Further starts from another learned potential lowered 5 of 50 cases by over 0.1 eV, by a median of 0.4 eV (19%) and up to 4.8, and the method says whether this case had those. No search annealed, so a lower form can still be missed, above all in a glass.", "notes": ["In HSE06 and r²SCAN the bonding also changed over 5 Å from the defect (Hf240–O243), which is particular to this model, and the bands' shifts include that dipole. Atoms there moved by up to 0.7 Å, so in another cell the energy could differ by half an eV or more.", "With a free spin HSE06 makes a false magnet of this electrode (0.34 μB on its average atom), so its values here have no spin.", "With a free spin LAK makes a false magnet of this electrode (0.29 μB on its average atom), so its values here have no spin."], "conventions": "A formation energy exchanges atoms with O₂ molecules. Edges and peaks count from the Fermi level, and the near atoms' places from the defect, with z rising through the oxide from interface 1 to 2. The barrier runs from the Fermi level to the oxide's conduction edge, and HSE06's is for its own relaxed stack. The bands' shift fades towards a far electrode because the two are shorted. The barrier's shift follows that of the bands back to the nearer interface, and a positive one raises the electrode's effective work function. A peak is one in the density of Kohn–Sham states on the oxide's atoms near the defect, between −5 and +2.8 eV, and isn't a charge transition level. An orbital of both spins that lay wholly on those atoms would count as two states. The energy of moving this site's O atom elsewhere is the vacancy's formation energy plus that of the O in its new place, in a separate cell with r²SCAN's structure, so the two don't interact. A negative scavenging energy means that the electrode's interior would take it. An O that is added at the interface often takes another's site and pushes that one along it or into the oxide, so its energy depends on this model's structure.", "the_site_in_the_clean_stack_in_r²SCAN": [{"atom": "O217", "bonds_angstrom": ["Hf 2.02", "Hf 2.04", "Hf 2.13"], "bader_charge": -1.33}], "formation_energy_eV": {"HSE06": 4.19, "LAK": 4.53, "r²SCAN": 4.61}, "scavenging_energies_eV": {"between the electrode's inner atoms": {"HSE06": 5.35, "LAK": 5.8, "r²SCAN": 5.7}}, "moving_its_O_to_the_nearer_interface_eV": {"HSE06": 1.78, "LAK": 2.05, "r²SCAN": 1.88}, "electron_barrier_of_the_clean_interface_eV": {"HSE06": 2.51, "LAK": 2.23, "r²SCAN": 2.11}, "shift_of_that_barrier_eV": {"HSE06": -0.41, "LAK": -0.39, "r²SCAN": -0.39}, "agreement_of_the_functionals": {"formation_energy": "the same sign in all, with a spread of 0.42 eV, or 9% of its mean size", "shift_of_the_barrier": "the same sign in all, with a spread of 0.02 eV, or 5% of its mean size"}, "relaxed_structure": {"HSE06": {"bonds_angstrom": {"Hf233": {"O246": 2.06, "O229": 2.06, "O228": 2.07, "O247": 2.15, "O241": 2.15, "O223": 2.45, "Pt2": 3.49}, "Hf209": {"O221": 2.04, "O200": 2.04, "O193": 2.07, "O201": 2.11, "O227": 2.11, "O207": 2.15}, "Hf214": {"O231": 2.02, "O228": 2.03, "O207": 2.04, "O202": 2.09, "O222": 2.1, "O198": 2.23}}, "distances_across_the_vacancy_angstrom": {"Hf209–Hf214": {"now": 3.62, "clean": 3.35}, "Hf233–Hf214": {"now": 3.9, "clean": 3.5}, "Hf233–Hf209": {"now": 4.38, "clean": 3.81}}, "new_bonds_between_host_atoms_angstrom": {"Pt2–Hf233": 3.49, "O220–Hf237": 2.37, "Hf234–O241": 2.3, "Hf240–O243": 2.23}, "broken_bonds_angstrom": {"O218–Hf234": 3.7, "O227–Hf234": 3.06, "O228–Hf240": 3.4}, "largest_move_of_a_host_atom_angstrom": {"within 5 Å": 1.26, "beyond": 0.71}, "near_atoms_angstrom": {"O228": [0.92, 1.45, 0.25], "Hf209": [-0.91, -1.7, -1.22], "Hf214": [2.14, 0.21, -0.8], "Hf233": [-0.52, 1.51, 1.73], "O229": [-2.04, 1.12, 0.39], "O207": [1.13, -1.29, -1.76], "O231": [2.22, -1.06, 0.77], "O193": [-1.14, -0.12, -2.53], "O221": [-2.29, -1.64, 0.28], "O227": [0.05, -2.98, 0.16], "O198": [1.25, 1.56, -2.32], "O241": [-1.77, -0.05, 2.53], "O248": [-0.14, -1.98, 2.56], "Hf239": [1.47, -2.71, 1.69], "O223": [-0.86, 3.43, 0.25], "Hf211": [0.74, 3.28, -1.16], "O203": [-1.14, 2.79, -2.22], "O222": [3.93, 0.64, 0.21], "O246": [0.35, 3.24, 2.42], "O201": [-2.74, -2.09, -2.17], "O200": [-0.4, -3.33, -2.35], "O247": [-2.24, 2.59, 2.42], "O202": [3.61, 0.43, -2.27], "Pt2": [1.54, 0.23, 4.24]}}, "r²SCAN": {"bonds_angstrom": {"Hf233": {"O246": 2.06, "O229": 2.06, "O228": 2.07, "O247": 2.14, "O241": 2.14, "O223": 2.48, "Pt2": 3.53}, "Hf209": {"O221": 2.03, "O200": 2.05, "O193": 2.06, "O201": 2.11, "O227": 2.12, "O207": 2.15}, "Hf214": {"O228": 2.02, "O231": 2.03, "O207": 2.04, "O202": 2.09, "O222": 2.1, "O198": 2.23}}, "distances_across_the_vacancy_angstrom": {"Hf209–Hf214": {"now": 3.62, "clean": 3.35}, "Hf233–Hf214": {"now": 3.88, "clean": 3.48}, "Hf233–Hf209": {"now": 4.35, "clean": 3.79}}, "new_bonds_between_host_atoms_angstrom": {"Pt2–Hf233": 3.53, "O220–Hf237": 2.36, "Hf234–O241": 2.29, "Hf240–O243": 2.24}, "broken_bonds_angstrom": {"O218–Hf234": 3.66, "O227–Hf234": 2.98, "O228–Hf240": 3.37}, "largest_move_of_a_host_atom_angstrom": {"within 5 Å": 1.18, "beyond": 0.7}}}, "electrons": {"HSE06": {"oxide_edges_nearest_the_defect_in_the_clean_stack_eV": {"valence": -3.15, "conduction": 2.53}, "those_edges_as_the_layer_of_defects_shifts_them_eV": {"valence": -3.4, "conduction": 2.28}, "peaks_that_it_adds_in_that_gap": "none found", "bader_electrons_gained_by_the_electrode": 0.91, "bader_charges": {"Hf233": 2.66, "Hf209": 2.73, "Hf214": 2.74}, "their_changes_from_the_clean_stack": {"Hf233": -0.04, "Hf209": -0.04, "Hf214": -0.04}, "shift_of_the_oxide's_bands_eV_by_distance_from_that_interface": {"5 Å": -0.25, "9 Å": -0.26, "12 Å": -0.2, "14 Å": -0.13, "17 Å": -0.08}}, "LAK": {"oxide_edges_nearest_the_defect_in_the_clean_stack_eV": {"valence": -2.55, "conduction": 2.25}, "those_edges_as_the_layer_of_defects_shifts_them_eV": {"valence": -2.77, "conduction": 2.03}, "peaks_that_it_adds_in_that_gap": [{"eV": 1.9, "state": "empty", "states_on_the_near_atoms": 1.6, "mostly_on": ["Hf209", "Hf233"]}], "bader_electrons_gained_by_the_electrode": 0.92, "bader_charges": {"Hf233": 2.65, "Hf209": 2.73, "Hf214": 2.75}, "their_changes_from_the_clean_stack": {"Hf233": -0.04, "Hf209": -0.04, "Hf214": -0.04}, "shift_of_the_oxide's_bands_eV_by_distance_from_that_interface": {"5 Å": -0.22, "9 Å": -0.25, "12 Å": -0.19, "14 Å": -0.12, "17 Å": -0.07}}, "r²SCAN": {"oxide_edges_nearest_the_defect_in_the_clean_stack_eV": {"valence": -2.45, "conduction": 2.13}, "those_edges_as_the_layer_of_defects_shifts_them_eV": {"valence": -2.67, "conduction": 1.91}, "peaks_that_it_adds_in_that_gap": "none found", "bader_electrons_gained_by_the_electrode": 0.88, "bader_charges": {"Hf233": 2.61, "Hf209": 2.68, "Hf214": 2.7}, "their_changes_from_the_clean_stack": {"Hf233": -0.04, "Hf209": -0.04, "Hf214": -0.04}, "spin_on_the_near_atoms_muB": 0.0, "shift_of_the_oxide's_bands_eV_by_distance_from_that_interface": {"5 Å": -0.22, "9 Å": -0.25, "12 Å": -0.19, "14 Å": -0.12, "17 Å": -0.07}}}, "run_times": ["search of the defect's forms with the learned potential PET-MAD, 3 runs (247 to 249 atoms): 265 to 374 s each on 16 vCPUs (AMD EPYC).", "relaxation with r²SCAN, 9 runs (248 to 249 atoms): 144 to 555 s each on 16 vCPUs (AMD EPYC, Intel Xeon).", "single point with r²SCAN, 6 runs (248 to 249 atoms): 288 to 1,015 s each on 32 vCPUs (AMD EPYC).", "relaxation with r²SCAN, 5 runs (247 atoms): 1,337 to 3,024 s each on 32 vCPUs (AMD EPYC 9755).", "relaxations with a learned potential, and not DFT, 3 runs (247 to 249 atoms): 11 to 13 s each on one shared H100.", "single point with r²SCAN, 2 runs (247 atoms): 22 to 47 s each on one H100.", "relaxation with r²SCAN (248 atoms): 22 s on one H100.", "single point with HSE06, 5 runs (248 to 249 atoms): 94 to 614 s each on one H200.", "relaxation with HSE06 (248 atoms): 46 s on one H200.", "relaxation with HSE06, 3 runs (247 to 248 atoms): 37 to 70 s each on one H100.", "single point with HSE06 (247 atoms): 109 s on one H100.", "single point with LAK (248 atoms): 2,996 s on 32 vCPUs (AMD EPYC).", "single point with LAK, 3 runs (248 to 249 atoms): 590 to 831 s each on 16 vCPUs (AMD EPYC).", "single point with LAK (247 atoms): 27 s on one H100.", "survey of an interstitial's places with the learned potential PET-MAD, 2 runs (249 atoms): 118 to 213 s each on 16 vCPUs (AMD EPYC).", "single point with PBEsol, 3 runs (248 to 249 atoms): 451 to 651 s each on 32 vCPUs (AMD EPYC)."]}